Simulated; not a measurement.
{"formula": "Na2CuF4", "space_group": "P2_1/c", "property": "effective masses", "method": {"name": "r²SCAN without spin–orbit coupling or phonons, as the bare bands' conductivity masses, averaged over each edge's carriers at 300 K", "program": "The DFT code and BoltzTraP2 26.3.1", "known_error": "We have no test on magnets or on bands as narrow as its electrons' and holes', whose masses depend strongly on the functional, and whose real carriers often hop as small polarons."}, "notes": ["A carrier's mass is the harmonic mean over directions.", "The distance to the next band is the least at one k-point, among the states within 0.1 eV of the edge.", "A density-of-states mass is that of one band with both spins which would hold as many carriers.", "The moments are held in their order, which a real crystal may have lost at 300 K. Another order, even of nearly the same energy, can halve or double a heavy mass.", "Values are capped at 50 mₑ. A heavier mass is only rough, and the interpolation's noise can make it far too light.", "The remaining notes are on the crystal's structure and ground state.", "r²SCAN can choose the wrong magnetic order, or give one to a crystal that really has none."], "caution": "Some of these results are doubtful; see the notes after them.", "values": {"electron_mass_mₑ": 8.8, "electron_masses_by_direction_mₑ": {"at 17° from [101]": 5.7, "along b": 6.7, "at 13° from [10−1]": "over 50"}, "electron_density_of_states_mass_mₑ": 7.3, "effective_density_of_conduction_states_at_300_K_per_cm3": 4.9e+20, "conduction_bottom_at": "Γ", "distance_to_the_next_conduction_band_of_its_spin_eV": 0.0, "distance_to_the_conduction_bottom_of_the_other_spin_eV": 2.6, "hole_mass_mₑ": 11, "hole_masses_by_direction_mₑ": {"at 3° from a": 4.5, "along b": 32, "at 3° from the normal to the ab plane": "over 50"}, "hole_density_of_states_mass_mₑ": 9.5, "effective_density_of_valence_states_at_300_K_per_cm3": 7.3e+20, "valence_top_at": "Γ", "distance_to_the_next_valence_band_of_its_spin_eV": 0.0, "distance_to_the_valence_top_of_the_other_spin_eV": 0.67}, "structure": {"cell": {"a": 3.271, "b": 9.197, "c": 5.592, "beta": 92.47}, "sites": [["Na", "4e", 0.4847, 0.1825, 0.5828], ["Cu", "2a", 0, 0, 0], ["F", "4e", 0.0103, 0.6918, 0.6254], ["F", "4e", 0.4243, 0.0503, 0.2354]], "relaxed_in": "r²SCAN", "starting_structure": "a measured one from the Crystallography Open Database"}, "ground_state": {"method": "r²SCAN", "program": "dft", "energy_above_hull_meV_per_atom": 0, "magnetic_order": "ferromagnetic", "kind_of_order_is_decided_in_this_method": false}, "notes_on_the_results": {"notes": ["Electrons, whose edge lies at Γ: 5.72 mₑ at 17° from [101], 6.65 along b and 71 at 13° from [10−1], with a harmonic mean of 8.84. Their density-of-states mass, that of one band with both spins which would hold as many carriers as all their valleys do, is 7.27 mₑ. At the edge's own wavevector, the next band of its spin lies 0.18 eV higher. Among the states within 0.1 eV of the edge, that vertical distance falls to zero. The other spin's edge lies about 2.60 eV higher.", "Holes, whose edge lies at Γ: 4.46 mₑ at 3° from a, 32.2 along b and 71 at 3° from the normal to the ab plane, with a harmonic mean of 11.1. Their density-of-states mass, that of one band with both spins which would hold as many carriers as all their valleys do, is 9.50 mₑ. At the edge's own wavevector, the next band of its spin lies 0.08 eV lower. Among the states within 0.1 eV of the edge, that vertical distance falls to zero. The other spin's edge lies about 0.67 eV lower.", "The gap of these bands, 1.72 eV, is well under HSE06's, 4.96, but HSE06 can overstate the gaps of such compounds, so either may be the nearer.", "The remaining notes are on the crystal's structure and ground state.", "Learned potentials relaxed some other structures of this formula and put them higher, and DFT didn't calculate them, so one may still be lower.", "The magnetic order is undecided, since the lowest states are too close to rank with confidence.", "The gap depends on the order: in r²SCAN and on the same k-points, another state, with opposed spins and no net moment, has a gap that is 0.11 eV wider.", "Without a U, the gap in r²SCAN of a compound with moments on an open d shell can be several times too narrow."]}, "run_times": {"this_property": ["r²SCAN single point with band energies, 6 runs (14 atoms, 240 k-points, spin-polarised): from 10 s (bands at 1 k-point) to 29 s (bands at 320 k-points) on 16 vCPUs (AMD EPYC), summing to 1.7 min.", "BoltzTraP2, band interpolation and Boltzmann transport (14 atoms, 4 bands, 430 irreducible k-points): 8 s on 4 vCPUs (AMD EPYC).", "Together these used 28 vCPU-minutes."]}}